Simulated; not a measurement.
{"formula": "Y2Pt3CuAl4", "space_group": "P-4m2", "property": "plasma frequency and Fermi velocity", "method": {"name": "r²SCAN", "program": "The DFT code and BoltzTraP2 26.3.1", "known_error": "In our tests on 28 metals, its plasma frequencies missed the measured ones by 13% in the median and were mostly too high, most of all in the magnets Fe and FeSn, at 1.7 and 2.6 times the measured."}, "notes": ["BoltzTraP2 interpolated the bands from 720 irreducible k-points. The sums over the Fermi surface are at 300 K, without spin–orbit coupling. The plasma frequency is Drude's, unscreened. All electrons are taken to have one mean free path λ, which isn't calculated. Correlations that make electrons heavier are left out."], "values": {"plasma_frequency_eV": 4.71, "rms_fermi_velocity_1e5_m_per_s": 4.9, "resistivity_times_mean_free_path_1e-16_ohm_m2": 11.9, "lowest_plasma_frequency_eV": 3.1, "highest_plasma_frequency_eV": 5.33, "resistivity_times_mean_free_path_along_best_axis_1e-16_ohm_m2": 9.39, "resistivity_times_mean_free_path_along_worst_axis_1e-16_ohm_m2": 25.6}, "structure": {"cell": {"a": 4.178, "c": 10.365}, "sites": [["Y", "2g", 0, 0.5, 0.248], ["Pt", "1a", 0, 0, 0], ["Pt", "2g", 0, 0.5, 0.637], ["Cu", "1b", 0.5, 0.5, 0], ["Al", "1c", 0.5, 0.5, 0.5], ["Al", "1d", 0, 0, 0.5], ["Al", "2g", 0, 0.5, 0.8738]], "relaxed_in": "r²SCAN", "starting_structure": "a calculated one from the Alexandria database"}, "ground_state": {"method": "r²SCAN", "program": "dft", "energy_above_hull_meV_per_atom": 29, "magnetic_order": "none"}, "notes_on_the_results": {"notes": ["The plasma frequency is 5.33 eV in the ab plane and 3.10 along c, with a root mean square of 4.71. On their own k-mesh, these sums have 0.64 states per eV and atom at the Fermi level.", "The resistivity times λ is 9.39 × 10⁻¹⁶ Ω m² in the ab plane and 25.6 along c, with a harmonic mean of 11.9."]}, "run_times": {"this_property": ["r²SCAN single point with band energies (10 atoms, 256 k-points, bands at 50 k-points): 22 s on 4 vCPUs (AMD EPYC).", "r²SCAN single point with band energies, 6 runs (10 atoms, 256 k-points): from 10 s (bands at 126 k-points) to 28 s (bands at 720 k-points) on 16 vCPUs (AMD EPYC), summing to 1.8 min.", "BoltzTraP2, band interpolation and Boltzmann transport, 4 runs (10 atoms): from 5 s (10 bands, 126 irreducible k-points) to 8 s (10 bands, 720 irreducible k-points) on 4 vCPUs (AMD EPYC), summing to 26 s.", "Together these used 31 vCPU-minutes."]}}